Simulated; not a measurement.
{"formula": "SnSe", "space_group": "Pnma", "property": "the elastic constants, and the bulk, shear and Young's moduli", "method": {"name": "small strains, starting from the crystal as relaxed in PBE+D3", "program": "our DFT code", "run_in": "PBE+D3", "as_run": ["Our DFT code strained the relaxed crystal, in PBE+D3."], "in_general": "The cell is strained slightly along each independent direction, its atoms are relaxed, and the elastic constants are read from the stresses, in the ground state's own method and magnetic order. The moduli are Hill's means for a dense polycrystal at 0 K. They say how a perfect crystal gives at first, and nothing of when it yields or breaks. Our DFT code, VASP or ABINIT gives the forces and stresses, and our own scripts fit the constants to them. Outside our DFT code they also relax the atoms, and they correct VASP's stress for its cutoff."}, "notes": ["Our DFT code strained the relaxed crystal, in PBE+D3."], "values": {"bulk_modulus_in_GPa": 35, "shear_modulus_in_GPa": 22, "Young's_modulus_in_GPa": 55}, "structure": {"cell": {"a": 11.491, "b": 4.17, "c": 4.382}, "sites": [["Sn", "4c", 0.1179, 0.25, 0.0946], ["Se", "4c", 0.3571, 0.25, 0.023]], "relaxed_in": "PBE+D3", "starting_structure": "a calculated one from the Materials Project"}, "notes_on_the_results": {"notes": ["Elastic constants in GPa (atoms relaxed under strains of about 1%, x along a and y in the plane of a and b): C₁₁ = 72.2, C₁₂ = 12.6, C₁₃ = 16.2, C₂₂ = 77.6, C₂₃ = 35.5, C₃₃ = 44.1, C₄₄ = 43.7, C₅₅ = 20.5, C₆₆ = 17.3.", "A polycrystal, by Hill's mean: bulk modulus 34.9 GPa, shear modulus 22.2 GPa, Young's modulus 55.0 GPa, Poisson's ratio 0.24."]}, "run_times": {"this_calculation": ["Our DFT code, PBE+D3 relaxation in a fixed cell for the elastic constants, 6 runs (8 atoms, 240 k-points): from 12 s (4 steps) to 59 s (6 steps) on 16 vCPUs, summing to 3.2 min.", "Our DFT code, PBE+D3 relaxation in a fixed cell for the elastic constants (8 atoms, 240 k-points, 2 steps): 12 s on 4 vCPUs (AMD EPYC).", "Together these used 51 vCPU-minutes."]}}